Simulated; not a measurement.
{"formula": "C18H10CuN4O4", "space_group": "P-1", "property": "refractive index and optical absorption", "method": {"name": "r²SCAN+rVV10 by independent particles, moved to HSE06's gap, without excitons, local fields, phonons or spin–orbit coupling", "program": "dft", "known_error": "We have no test on magnets, and in our tests on 54 other crystals with direct gaps over 1.2 eV, it missed the refractive index measured below the gap by 3% on average."}, "notes": ["The onsets share the error of HSE06's gap. In our tests on nine magnetic oxides of copper, HSE06's gap was always wider than the measured one, by 1.4 eV on average.", "Coordinates of k are in the reciprocal axes of the conventional cell.", "The remaining notes are on the crystal's structure and ground state.", "r²SCAN binds monovalent Cu in oxides too weakly against divalent Cu and the metal, by about 0.1 eV for each Cu atom in our test against measurement. So it makes Cu₂O unstable against CuO and Cu, though the real one is stable.", "Without a U, the gap in r²SCAN+rVV10 of a compound with moments on an open d shell can be several times too narrow.", "r²SCAN+rVV10 can choose the wrong magnetic order, or give one to a crystal that really has none."], "caution": "Some of these results are doubtful; see the notes after them.", "structure": {"cell": {"a": 6.726, "b": 8.203, "c": 13.699, "alpha": 103.65, "beta": 95.37, "gamma": 93.64}, "sites": [["Cu", "2i", 0.0989, 0.5311, 0.4053], ["C", "2i", 0.0162, 0.5798, 0.8034], ["C", "2i", 0.0199, 0.1969, 0.4484], ["C", "2i", 0.0175, 0.0829, 0.5174], ["C", "2i", 0.0306, 0.7187, 0.9834], ["C", "2i", 0.0506, 0.8504, 0.1502], ["C", "2i", 0.1266, 0.0752, 0.8688], ["C", "2i", 0.1148, 0.6097, 0.9012], ["C", "2i", 0.1488, 0.2071, 0.0354], ["C", "2i", 0.169, 0.3492, 0.2151], ["C", "2i", 0.2567, 0.4128, 0.7361], ["C", "2i", 0.2518, 0.2416, 0.137], ["C", "2i", 0.2908, 0.5313, 0.9145], ["C", "2i", 0.3614, 0.4304, 0.8317], ["C", "2i", 0.3795, 0.7953, 0.406], ["C", "2i", 0.4295, 0.1721, 0.1622], ["C", "2i", 0.4242, 0.3259, 0.3346], ["C", "2i", 0.485, 0.7847, 0.7385], ["C", "2i", 0.4976, 0.043, 0.5477], ["O", "2i", 0.0197, 0.8547, 0.6435], ["O", "2i", 0.0721, 0.356, 0.4938], ["O", "2i", 0.32, 0.7094, 0.4671], ["O", "2i", 0.338, 0.7555, 0.3128], ["N", "2i", 0.0885, 0.4847, 0.7221], ["N", "2i", 0.1286, 0.7479, 0.0768], ["N", "2i", 0.2261, 0.1028, 0.9599], ["N", "2i", 0.2558, 0.3901, 0.3113], ["H", "2i", 0.0442, 0.1373, 0.5982], ["H", "2i", 0.1848, -0.0091, 0.8067], ["H", "2i", 0.1293, 0.8743, 0.2258], ["H", "2i", 0.3114, 0.3396, 0.6689], ["H", "2i", 0.3667, 0.5535, 0.9903], ["H", "2i", 0.3462, 0.8313, 0.7144], ["H", "2i", 0.4109, -0.009, 0.5979], ["H", "2i", 0.4961, 0.0867, 0.1036], ["H", "2i", 0.497, 0.3666, 0.8371], ["H", "2i", 0.4885, 0.36, 0.4131]], "relaxed_in": "r²SCAN+rVV10", "starting_structure": "a measured one from the Crystallography Open Database"}, "values": {"refractive_index_at_long_wavelengths": 1.84, "electronic_permittivity": 3.4, "refractive_index_at_589_nm": 1.9, "refractive_index_at_589_nm_by_polarisation": {"at 39° from b": 1.61, "at 33° from a": 1.97, "at 29° from c": 2.08}, "birefringence_at_long_wavelengths": 0.426, "birefringence_at_589_nm": 0.468, "abbe_number": 21, "onset_of_direct_absorption_at_1_per_μm_eV": 3.61, "onset_above_band_gap_eV": 0.05, "onset_of_direct_absorption_at_10_per_μm_eV": 4.95, "direct_absorption_at_589_nm_per_μm": 0, "efficiency_of_an_ideal_solar_cell_0.5_μm_thick_by_direct_absorption_percent": 0.7}, "ground_state": {"method": "r²SCAN+rVV10", "program": "dft", "energy_above_hull_meV_per_atom": 247, "magnetic_order": "antiferromagnetic"}, "notes_on_the_results": {"notes": ["Every transition is moved up by 1.94 eV, which makes the least direct gap 3.61 eV, as in HSE06. The band gap in HSE06 is 3.56 eV, and without phonons nothing is absorbed between the two.", "The transition across r²SCAN+rVV10's least direct gap, at the zone-boundary point k = (0, 0, 0.5), is weak: its Kane energy 2|p|²/m is 0.04 eV, as a mean over polarisations. The first transition at that point whose mean Kane energy is 1 eV or more lies 1.77 eV higher.", "Some polarisation reaches 1 per μm at 3.61 eV, and each has done so by 4.08 eV. But they don't all reach it at once until 4.27 eV.", "Up to 11 eV, the mean ε₂, smoothed by 0.1 eV, has peaks of 7.7 at 5.8 eV, 1.8 at 7.1 eV and 1.8 at 8.5 eV.", "The shift exceeds the gap that it corrects, so the strength of the absorption near the edge is uncertain. Where that absorption is strong, the index is uncertain too, even at long wavelengths. In a magnet one shift for all transitions is crude, and those within an ion's own shell, which colour many such crystals, are missing. Local fields would lower the index and the absorption most for light polarised perpendicular to its layers. In our tests on four layered semiconductors, that index less the one within the layers was 0.2 to 0.6 too high, so a large birefringence may be half the real one, and a small one many times too small or of the wrong sign.", "The remaining notes are on the crystal's structure and ground state.", "The crystal's relaxation moved far from the starting structure."]}, "run_times": {"this_property": ["HSE06 single point with band energies (74 atoms, 12 k-points, bands at 9 k-points, spin-polarised): 2.7 min on 32 vCPUs (AMD EPYC).", "r²SCAN+rVV10 single point with independent-particle optics (74 atoms, 64 k-points, 322 bands, k·p interpolation between the k-points, spin-polarised): 5.4 min on 16 vCPUs (AMD EPYC).", "r²SCAN+rVV10 single point with independent-particle optics (74 atoms, 64 k-points, 1 k-point for the optics, 96 empty bands, spin-polarised): 7.7 min on 16 vCPUs (AMD EPYC).", "Together these used 4.9 vCPU-hours."]}}